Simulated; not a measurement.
{"formula": "ScFeB2", "space_group": "Pnma", "property": "relaxed structure and formation energy", "method": {"name": "r²SCAN", "program": "dft", "known_error": "On magnetic metals in our tests, it missed measured formation enthalpies by 0.08 eV per atom and volumes by 2% on average. Its competing phases and elements may have used any of our builds. Put on one zero, their energies agreed within 0.13 meV per atom in nine of ten, but about one magnetic run in fifty ended in another state."}, "notes": ["A learned potential took the relaxation's first steps, and DFT finished it. No distortion of lower symmetry was looked for, except any that an order of spins or orbitals brings, so the crystal may be unstable against one.", "The hull is built from a list of measured and predicted phases of these elements, in the same method. Most of those were relaxed by a learned potential and then loosely by DFT, which in a few left the potential's cell as it was.", "In our tests the cohesive energies of 22 transition metals missed by 0.4 eV per atom on average, and a compound carries its elements' errors in proportion.", "The states at the Fermi level are averaged over about 0.1 eV.", "The formation energy is relative to hcp Sc (ferromagnetic in r²SCAN, unlike the real metal; the moments lower that metal by about 40 meV per Sc atom), ferromagnetic bcc Fe and α-rhombohedral B.", "Our list of phases has no other structure of this formula, so none was compared.", "r²SCAN puts the magnetic metals Cr, Fe and Co too low in energy beside many of their compounds, so one that has been made can seem unstable, most of all where that element is among its competing phases. In our tests, the formation energies of CoSb, Co₂P, Zr₂Co, HfCo₂, FeGe, FeSi and Cr₃Si lay about 0.1 to 0.2 eV per atom above measured ones, but those of Pt's alloys with Cr or Fe (CrPt₃, FePt, FePt₃ and Fe₃Pt) lay about as far below.", "r²SCAN can give a metal moments that are too large, or that the real one lacks, and can choose the wrong order."], "structure": {"cell": {"a": 5.519, "b": 5.003, "c": 5.898}, "sites": [["Sc", "4c", 0.0068, 0.25, 0.1622], ["Fe", "4c", 0.1803, 0.25, 0.6815], ["B", "8d", 0.1371, 0.5785, 0.4608]], "relaxed_in": "r²SCAN", "before_relaxation": {"source": "a calculated one from the Alexandria database", "space_group": "Pnma", "cell": {"a": 5.509, "b": 5.013, "c": 5.896}, "sites": [["Sc", "4c", 0.0055, 0.25, 0.1634], ["Fe", "4c", 0.1783, 0.25, 0.6791], ["B", "8d", 0.1393, 0.5777, 0.4595]]}}, "values": {"formation_energy_eV_per_atom": -0.588, "energy_above_hull_meV_per_atom": 89, "cohesive_energy_eV_per_atom": 5.86, "band_gap_eV": 0.0, "states_at_fermi_level_per_eV_per_atom": 0.18, "unenhanced_sommerfeld_coefficient_mJ_per_K2_per_mol_of_atoms": 0.42, "density_g_per_cm3": 4.99, "volume_Å3_per_atom": 10.18, "magnetic_order": "ferromagnetic", "kind_of_order_is_decided_in_this_method": true, "net_moment_μB_per_formula_unit": 1.06, "dimensions_of_bonding": 3, "is_polar": false, "nearest_neighbours_Å": {"B–B": 1.72, "Fe–B": 2.11, "Sc–B": 2.45}, "neighbours": {"Sc": "8 B (2 at 2.45, 4 at 2.51 and 2 at 2.72 Å), 7 Fe at 2.71 to 3.21 Å and 4 Sc (2 at 2.95 and 2 at 3.15 Å)", "Fe": "6 B (4 at 2.11 and 2 at 2.12 Å), 7 Sc at 2.71 to 3.21 Å and 2 Fe at 2.88 Å", "B": "2 B at 1.72 and 1.77 Å (116° apart), 3 Fe (2 at 2.11 and 1 at 2.12 Å) and 4 Sc (1 at 2.45, 2 at 2.51 and 1 at 2.72 Å)"}, "lowest_mixture_of_other_formulas": [{"formula": "ScB2", "space_group": "P6/mmm", "share_of_atoms": 0.75, "formation_energy_eV_per_atom": -0.903, "structure_is_from": "the Materials Project"}, {"formula": "Fe", "share_of_atoms": 0.25}], "energy_above_that_mixture_meV_per_atom": 89}, "notes_on_the_results": {"notes": ["The relaxed crystal is itself among the listed phases, one built by analogy with a form of ScOsB₂.", "It has no gap, as the valence and conduction bands overlap, by at least 0.36 eV."]}, "run_times": {"relaxation_and_ground_state": ["The learned potential PET-OMat, first guess at the structure, which DFT may not use (16 atoms): 14 s on 4 vCPUs (AMD EPYC).", "r²SCAN single point, 2 runs (16 atoms): 22 s (54 k-points, spin-polarised) and 22 s (256 k-points, light settings) on 4 vCPUs (Intel Xeon).", "r²SCAN single point, 23 runs (spin-polarised): from 6 s (16 atoms, 240 k-points, light settings) to 38 s (64 atoms, 64 k-points, light settings) on 16 vCPUs, summing to 6.5 min.", "r²SCAN relaxation, 4 runs (16 atoms, 240 k-points, spin-polarised): from 21 s (7 steps) to 24 s (6 steps) on 16 vCPUs (AMD EPYC), summing to 90 s.", "r²SCAN single point with band energies, 5 runs (16 atoms, 504 k-points, spin-polarised): from 16 s (bands at 22 k-points) to 33 s (bands at 380 k-points) on 16 vCPUs (AMD EPYC), summing to 2.2 min.", "Together these used 2.8 vCPU-hours."]}}